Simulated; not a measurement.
{"formula": "Y2PdGeSi", "space_group": "C2/m", "property": "plasma frequency and Fermi velocity", "method": {"name": "r²SCAN", "program": "The DFT code and BoltzTraP2 26.3.1", "known_error": "In our tests on 28 metals, its plasma frequencies missed the measured ones by 13% in the median and were mostly too high, most of all in the magnets Fe and FeSn, at 1.7 and 2.6 times the measured."}, "notes": ["BoltzTraP2 interpolated the bands from 796 irreducible k-points. The sums over the Fermi surface are at 300 K, without spin–orbit coupling. The plasma frequency is Drude's, unscreened. All electrons are taken to have one mean free path λ, which isn't calculated. Correlations that make electrons heavier are left out.", "These are the figures of the magnetic order that is given, and can change much with that order.", "The remaining notes are on the crystal's structure and ground state.", "r²SCAN can give a metal moments that are too large, or that the real one lacks, and can choose the wrong order."], "structure": {"cell": {"a": 10.591, "b": 4.248, "c": 10.238, "beta": 118.11}, "sites": [["Y", "4i", 0.0032, 0, 0.3259], ["Y", "4i", 0.1865, 0, 0.1081], ["Pd", "4i", 0.2692, 0, 0.6308], ["Ge", "4i", 0.4799, 0, 0.1178], ["Si", "4i", 0.368, 0, 0.4358]], "relaxed_in": "r²SCAN", "starting_structure": "a calculated one from the Open Quantum Materials Database"}, "values": {"plasma_frequency_eV": 2.66, "rms_fermi_velocity_1e5_m_per_s": 3.92, "resistivity_times_mean_free_path_1e-16_ohm_m2": 29.3, "lowest_plasma_frequency_eV": 2.1, "highest_plasma_frequency_eV": 2.97, "resistivity_times_mean_free_path_along_best_axis_1e-16_ohm_m2": 24.0, "resistivity_times_mean_free_path_along_worst_axis_1e-16_ohm_m2": 41.7, "spin_polarisation_of_current_percent": 7}, "ground_state": {"method": "r²SCAN", "program": "dft", "energy_above_hull_meV_per_atom": 0, "magnetic_order": "ferromagnetic"}, "notes_on_the_results": {"notes": ["The plasma frequency is 2.97 eV at 4° from a, 2.83 along b and 2.10 at 4° from the normal to the ab plane, with a root mean square of 2.66.", "The resistivity times λ is 24.0 × 10⁻¹⁶ Ω m² at 5° from a, 27.3 along b and 41.7 at 5° from the normal to the ab plane, with a harmonic mean of 29.3.", "The mean plasma frequency is 1.95 eV for the majority spin and 1.81 eV for the minority spin, which add in squares. In these sums the two spins have 0.22 and 0.14 states per eV and atom, with root-mean-square velocities of 3.65 and 4.32 × 10⁵ m/s. With one relaxation time, the current's spin polarisation is 7%, in favour of the majority spin."]}, "run_times": {"this_property": ["r²SCAN single point with band energies, 5 runs (10 atoms, 512 k-points, spin-polarised): from 29 s (bands at 282 k-points) to 56 s (bands at 796 k-points) on 16 vCPUs (AMD EPYC), summing to 3.7 min.", "BoltzTraP2, band interpolation and Boltzmann transport, 3 runs (10 atoms, 11 bands): from 4 s (128 irreducible k-points) to 7 s (796 irreducible k-points) on 4 vCPUs (Intel Xeon), summing to 16 s.", "Together these used 61 vCPU-minutes."]}}